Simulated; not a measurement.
{"formula": "Y2Cu5Ga5", "space_group": "Pmmm", "property": "electric field gradients and quadrupole couplings", "method": {"name": "r²SCAN", "program": "dft", "known_error": "In our tests on 74 crystals, 83 quadrupole couplings of various elements lay typically 10% from the measured ones, and within 25% four times in five, though small ones can be far off."}, "notes": ["The gradients are for atoms at rest. Vzz is the tensor's principal value of largest size. A coupling is the size of eQVzz/h, for the isotope's tabulated quadrupole moment Q (Stone, IAEA, INDC(NDS)-0833, 2021). A site's number counts its element's sites in the structure's order."], "caution": "Some of these results are doubtful; see the notes after them.", "values": {"sites": {"Y1": {"Vzz_1e21_V_per_m2": -2.66, "asymmetry": 0.27}, "Y2": {"Vzz_1e21_V_per_m2": 3.1, "asymmetry": 0.19}, "Cu1": {"Vzz_1e21_V_per_m2": 1.97, "asymmetry": 0.27, "Vzz_axis": "along a", "isotope": "63Cu", "quadrupole_coupling_size_MHz": 10.5, "highest_NQR_line_MHz": 5.29}, "Cu2": {"Vzz_1e21_V_per_m2": -2.54, "asymmetry": 0.36, "Vzz_axis": "at 70° to its shortest bond (to Ga)", "isotope": "63Cu", "quadrupole_coupling_size_MHz": 13.5, "highest_NQR_line_MHz": 6.9}, "Ga1": {"Vzz_1e21_V_per_m2": -4.42, "asymmetry": 0.26, "isotope": "69Ga", "quadrupole_coupling_size_MHz": 18.3, "highest_NQR_line_MHz": 9.24}, "Ga2": {"Vzz_1e21_V_per_m2": -6.9, "asymmetry": 0.02, "isotope": "69Ga", "quadrupole_coupling_size_MHz": 28.5, "highest_NQR_line_MHz": 14.3}, "Ga3": {"Vzz_1e21_V_per_m2": -5.07, "asymmetry": 0.56, "isotope": "69Ga", "quadrupole_coupling_size_MHz": 21.0, "highest_NQR_line_MHz": 11.0}}}, "structure": {"cell": {"a": 3.958, "b": 5.221, "c": 9.294}, "sites": [["Y", "1a", 0, 0, 0], ["Y", "1g", 0, 0.5, 0.5], ["Cu", "1d", 0.5, 0, 0.5], ["Cu", "4v", 0.5, 0.2463, 0.2515], ["Ga", "1f", 0.5, 0.5, 0], ["Ga", "2q", 0, 0, 0.3335], ["Ga", "2r", 0, 0.5, 0.1855]], "relaxed_in": "r²SCAN", "starting_structure": "a calculated one from the Alexandria database"}, "ground_state": {"method": "r²SCAN", "program": "dft", "energy_above_hull_meV_per_atom": 83, "magnetic_order": "none"}, "notes_on_the_results": {"notes": ["At Cu1, a coarser mesh of k-points changes the gradient by 6%.", "By Löwdin's projections, Cu1's d orbitals hold 9.71 electrons, and dxy + dx²−y² − (dxz + dyz)/2 − dz² is +0.05, with z along the axis of Vzz; Cu2's d orbitals hold 9.70 electrons, and dxy + dx²−y² − (dxz + dyz)/2 − dz² is −0.04, with z along the axis of Vzz. These counts move charge from anions to cations, so they compare only between sites with like neighbours, and to about 0.03 electron. A positive imbalance makes Vzz more positive, but uneven p orbitals, which aren't counted, often outweigh it.", "At Y1, Y2, Ga1, Ga2 and Ga3, a coarser mesh of k-points may change the gradient by up to a quarter, or by 0.04 × 10²¹ V/m² where it is small."]}, "run_times": {"this_property": ["r²SCAN single point with electric field gradients (12 atoms, 960 k-points): 36 s on 16 vCPUs (Intel Xeon).", "r²SCAN single point with electric field gradients (12 atoms, 448 k-points): 81 s on 4 vCPUs (Intel Xeon).", "r²SCAN single point (12 atoms, 448 k-points): 1.7 min on 4 vCPUs (Intel Xeon).", "Together these used 22 vCPU-minutes."]}}